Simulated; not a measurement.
{"formula": "SiO2", "space_group": "P2_13", "property": "orbital make-up of the electronic states", "method": {"name": "r²SCAN, with Löwdin's projections of the states", "program": "our DFT code", "known_error": "In our tests on 61 crystals, our DFT code and VASP agreed within 0.05 eV on a centre and 1 point on a share nine times in ten, but another choice of orbitals often changes a share by 10 to 60% of itself, and typically moves a centre by 0.1 eV, or by 0.3 for an early metal's d and 0.7 for a metal's p."}, "notes": ["Our DFT code projects the states on free atoms' orbitals, made orthogonal by Löwdin's method, and our own script averages over energy, so counts and shares are approximate.", "A shell's centre is the mean energy of the middle 80% of its filled states, over all its element's atoms, and its marks are the means around their 10% and 90% points. Its count includes its share of the bonds, so a formally empty shell has one too.", "What a shell has below the lowest energy that is counted, as in the 2s bands of N, O and F, is left out, so its count can be short.", "Energies are from the valence-band top, and states are counted down to −12 eV. A shell may have gaps between its marks, so its centre is a mean and needn't be a level. Weight in a distant band can pull a mark far out, and the centre too.", "The shares of the highest filled and the lowest empty state are means over any states that are degenerate with them. Those within 0.3 eV can differ, since a flatter band nearby can outweigh that state.", "The remaining notes are on the crystal's structure and ground state.", "The gap in r²SCAN is typically 20 to 30% too narrow, by our tests."], "caution": "Some of these results are doubtful; see the notes after them.", "values": {"filled_shells": {"Si 3p": {"electrons_per_atom": 0.9, "centre_eV": -4.53, "lower_mark_eV": -6.8, "upper_mark_eV": -1.8}, "O 2p": {"electrons_per_atom": 5.2, "centre_eV": -2.64, "lower_mark_eV": -6.7, "upper_mark_eV": -0.4}}, "shares_within_0.3_eV_of_the_valence_band_top_percent": {"O 2p": 98, "Si 3p": 1, "the rest": 1}, "shares_within_0.3_eV_of_the_conduction_band_bottom_percent": {"Si 3p": 7, "O 2p": 2, "the rest": 91}, "shares_of_the_highest_filled_state_percent": {"O 2p": 98, "the rest": 2}, "shares_of_the_lowest_empty_state_percent": {"O 2p": 1, "the rest": 99}}, "structure": {"cell": {"a": 7.095}, "sites": [["Si", "4a", 0.0214, 0.0214, 0.0214], ["Si", "4a", 0.2823, 0.2823, 0.2823], ["O", "4a", 0.1517, 0.1517, 0.1517], ["O", "12b", 0.0412, 0.6393, 0.6627]], "relaxed_in": "r²SCAN", "starting_structure": "a calculated one from the Alexandria database"}, "ground_state": {"method": "r²SCAN", "program": "our DFT code", "energy_above_hull_meV_per_atom": 11, "magnetic_order": "none"}, "notes_on_the_results": {"notes": ["The rest of the states lies in shells that aren't named, such as most elements' outer s, or in no orbital, as between the atoms. At the conduction-band bottom it is so large that the named shells are a poor description.", "The remaining notes are on the crystal's structure and ground state.", "The crystal lies 11 meV per atom above another structure of this formula, a measured one (COD 9005017) in space group P3_221."]}, "run_times": {"this_property": ["Our DFT code, r²SCAN single point with density of states (24 atoms, 4×4×4 k-mesh, 8×8×8 k-mesh for the density of states): 42 s on 16 vCPUs (Intel Xeon)."]}}